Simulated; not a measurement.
{"formula": "Sc4MgNi", "space_group": "F-43m", "property": "Bader charges", "method": {"name": "r²SCAN, with Bader's analysis of the density", "program": "our DFT code", "known_error": "In our tests on over 100 crystals, our DFT code's and VASP's mean charges of an element differed by 0.01 e in the median, and by about 0.3 e at most, in perchlorates, where our DFT code's match a calculation with all the electrons."}, "notes": ["Sites are numbered by element in the order of the structure's list, and are given only where an element's atoms differ by 0.05 e or more.", "A Bader charge is not an oxidation state: in a salt it's usually smaller, and in an alloy it also counts how the atoms share the space.", "Our own script averages the atoms' charges, and gives any maximum of the density on a bond between two like atoms of a non-metal or metalloid to those atoms.", "Electrons between the atoms, as in an electride, count as an atom's unless the density has a maximum there."], "caution": "The crystal's structure or ground state is in some doubt; see the notes after the results.", "values": {"mean_charges_e": {"Sc": 1.0, "Mg": -0.62, "Ni": -2.81}, "charges_of_unlike_sites_e": {"Sc1": 1.27, "Sc2": 0.69, "Sc3": 1.13}, "mean_basin_volumes_Å3": {"Sc": 17.0, "Mg": 24.5, "Ni": 32.2}, "electrons_outside_the_atoms_per_formula_unit": 0.56}, "structure": {"cell": {"a": 12.752}, "sites": [["Sc", "16e", 0.0956, 0.0956, 0.0956], ["Sc", "24f", 0.3139, 0, 0], ["Sc", "24g", 0.5641, 0.25, 0.25], ["Mg", "16e", 0.3311, 0.3311, 0.3311], ["Ni", "16e", 0.8918, 0.8918, 0.8918]], "relaxed_in": "r²SCAN", "starting_structure": "a calculated one from the Alexandria database"}, "ground_state": {"method": "r²SCAN", "program": "our DFT code", "energy_above_hull_meV_per_atom": 18, "magnetic_order": "ferromagnetic", "kind_of_order_is_decided_in_this_method": false}, "notes_on_the_results": {"notes": ["The density has maxima away from the nuclei, whose 0.56 electrons per formula unit belong to no atom.", "The basins leave out 4% of the cell, where the density is under 0.001 electrons per bohr³ or belongs to no atom.", "The remaining notes are on the crystal's structure and ground state.", "The magnetic order is undecided, since the lowest states are too close to rank with confidence. DFT often gives a metal weak moments that the real one lacks, so this one's may not be real."]}, "run_times": {"this_property": ["Our DFT code, r²SCAN single point with Bader charges (24 atoms, 6×6×6 k-mesh, spin-polarised): 2.5 min on 16 vCPUs (Intel Xeon)."]}}